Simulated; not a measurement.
{"formula": "Li3Pm2SmS6", "space_group": "C2/m", "property": "refractive index and optical absorption", "method": {"name": "r²SCAN by independent particles, moved to HSE06's gap, without excitons, local fields, phonons or spin–orbit coupling", "program": "our DFT code", "known_error": "We have no test with 4f electrons held in the core, and in our tests on 54 other crystals with direct gaps over 1.2 eV, it missed the refractive index measured below the gap by 3% on average."}, "notes": ["The 4f electrons of Pm and Sm are held in the core, so every transition from or to them is missing, and the real crystal can absorb light below these onsets.", "The onsets share the error of HSE06's gap. In our tests on six semiconductors with 4f electrons in the core, HSE06's gap was narrower than the measured one, mostly an edge of absorption, by 0.35 eV on average and by up to 0.6.", "Coordinates of k are in the reciprocal axes of the conventional cell.", "The remaining notes are on the crystal's structure and ground state.", "Pm and Sm are calculated as trivalent, with their 4f electrons held in the core, so those moments and levels are left out. Their PAW files are pslibrary's, regenerated with an added f projector that was set by agreement with VASP.", "Sm's empty 4f level may really lie below the conduction band, and narrow the gap.", "The gap in r²SCAN is usually too narrow, unless a real 4f level lies inside it."], "structure": {"cell": {"a": 6.958, "b": 12.053, "c": 6.629, "beta": 110.47}, "sites": [["Li", "2a", 0, 0, 0], ["Li", "4g", 0, 0.3347, 0], ["Pm", "4h", 0, 0.1667, 0.5], ["Sm", "2d", 0, 0.5, 0.5], ["S", "4i", 0.2531, 0, 0.7542], ["S", "8j", 0.2494, 0.1658, 0.2455]], "relaxed_in": "r²SCAN", "starting_structure": "a calculated one from the Alexandria database"}, "values": {"refractive_index_at_long_wavelengths": 2.35, "electronic_permittivity": 5.52, "refractive_index_at_589_nm": 2.48, "refractive_index_at_589_nm_by_polarisation": {"perpendicular to the ab plane": 2.4, "along a": 2.52, "along b": 2.52}, "birefringence_at_long_wavelengths": 0.1, "birefringence_at_589_nm": 0.119, "abbe_number": 13, "onset_of_direct_absorption_at_1_per_μm_eV": 3.54, "onset_above_band_gap_eV": 0.87, "onset_of_direct_absorption_at_10_per_μm_eV": 3.62, "direct_absorption_at_589_nm_per_μm": 0, "efficiency_of_an_ideal_solar_cell_0.5_μm_thick_by_direct_absorption_percent": 0.8}, "ground_state": {"method": "r²SCAN", "program": "our DFT code", "energy_above_hull_meV_per_atom": 3, "magnetic_order_without_4f_moments": "none"}, "notes_on_the_results": {"notes": ["Every transition is moved up by 0.55 eV, which makes the least direct gap 3.14 eV, as in HSE06. The band gap in HSE06 is 2.66 eV, and without phonons nothing is absorbed between the two.", "The transition across r²SCAN's least direct gap, at the zone-boundary point k = (0.5, 0.5, −0.5), is forbidden or nearly so: its Kane energy 2|p|²/m is under 0.01 eV. The first transition at that point whose mean Kane energy is 1 eV or more lies 0.43 eV higher.", "Direct absorption that is under 1 per μm, but can still matter in a thick piece, begins at the least direct gap of 3.14 eV.", "The polarisations' onsets lie close together: their spread, from where one reaches 1 per μm to where all do, is 0.02 eV.", "Up to 10 eV, the mean ε₂, smoothed by 0.1 eV, has peaks of 8.6 at 4.4 eV and 11 at 6.9 eV.", "Sunlight (AM1.5G) offers 4.4 mA/cm² above the band gap of 2.66 eV, of which a film 500 nm thick on a mirror, with no reflection at its front, absorbs 0.4 by direct transitions. With only the radiative loss of a perfect absorber with that gap, a film's efficiency would be 0.8%. With so indirect a gap a real film also absorbs with a phonon's help, as silicon does, and could be far more efficient."]}, "run_times": {"this_property": ["Our DFT code, HSE06 single point with band energies (12 atoms, 36 k-points, bands at 3 k-points): 2.3 min on 16 vCPUs (Intel Xeon).", "Our DFT code, r²SCAN single point with independent-particle optics (12 atoms, 80 k-points, 104 bands, k·p interpolation between the k-points): 1.9 min on 4 vCPUs (Intel Xeon).", "Our DFT code, r²SCAN single point with independent-particle optics (12 atoms, 80 k-points, 1 k-point for the optics, 38 empty bands): 25 s on 4 vCPUs (Intel Xeon).", "Together these used 46 vCPU-minutes."]}}